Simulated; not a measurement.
{"property": "migration barrier, by several methods", "host": "BN", "host_structure": "hexagonal", "defect": "interstitial Fe", "charge": 1, "unpaired_electrons": 3, "definition": "The highest point of the lowest path that was found on which the guest can travel without end in at least one direction, counted from the defect's lowest form (a form is a relaxed local minimum), at a fixed charge and spin. As for diffusion in equilibrium, the path needn't pass through that form, though a guest that starts there has to get out of it first. The guest may take a host atom's site while that atom stays beside it (within 3.3 Å for the lowest form, unless the path has a lower one, and about 4.7 Å on the way, or 0.3 Å more in the larger cell). It leaves out the energy to form the defect, and any trapping at others. That path is r²SCAN's, for travel within the (0 0 1) plane. A rough first look in r²SCAN tried the charges +3, +2, +1 and 0, and set aside +3, for which it had no lowest form that held its carriers. This one was taken as the lowest of the rest over part of the gap. It needn't be the stable one at a given Fermi level.", "in_every_method": "The structures are r²SCAN's, in fixed supercells on the host's measured lattice (Wyckoff, Crystal Structures, volume 1, 1963), and the other methods' values are at those. A method shares the doubts of those that it builds on. There is no zero-point, thermal or spin–orbit term, and the two functionals have no added dispersion term. The number of unpaired electrons is held. A charged cell has a uniform background, and no correction, which would nearly cancel in a barrier.", "check_against_measurements": "Only the two functionals were set against measurements of anything like this defect. The search can miss a lower form or path, which no later method would mend, and a measured barrier can include trapping or be along a harder direction.", "methods": [{"method": "r²SCAN", "program": "dft", "how": "Plane-wave PAW DFT, on the host's measured lattice (Wyckoff, Crystal Structures, volume 1, 1963), with the supercell fixed and all atoms free, but for one far atom in each layer, whose two coordinates along the layer were fixed to keep the layers in register. Forms were relaxed from many starts and joined by climbing-image elastic bands, in r²SCAN at 420 eV, in 128 sites with one mean-value k-point. The search then went on from its low forms and hops in 432 sites with the Γ point. In all it took 92 relaxations and 74 bands in r²SCAN. r²SCAN's barrier is from single points on the deciding structures, at 520 eV with one mean-value k-point. Those runs were made earlier, and aren't among the times below.", "known_error": "It missed 10 loosely measured barriers of interstitials, most in nitrides, by 0.43 eV on average (at worst 1.15 too low).", "barrier_eV": 0.45}, {"method": "HSE06", "program": "dft", "how": "r²SCAN's value, plus the change from r²SCAN to HSE06 in self-consistent single points, in 128 sites at 520 eV with one mean-value k-point.", "known_error": "With its own structures it did about as well as r²SCAN on those.", "barrier_eV": 0.46}, {"method": "RPA+ on r²SCAN's orbitals", "program": "dft", "how": "r²SCAN's value, plus the change from r²SCAN to exact exchange with random-phase correlation and a local short-range correction, evaluated once on r²SCAN's orbitals. That is for the whole cell of 128 sites at 500 eV, without the cores' correlation, at the one k-point (½, ½, 0).", "known_error": "It wasn't checked on this sort of defect, and was no nearer than r²SCAN to other guests' measured barriers. Another k-point moved its change by up to 0.24 eV in a test with a small gap, and by 0.03 or less in four others.", "barrier_eV": 0.34, "each_run_with_its_scf": ["24.6 minutes on 32 vCPUs, with 26 GiB", "25.5 minutes on 32 vCPUs, with 26 GiB"]}, {"method": "RPA+ on HSE06's orbitals", "program": "dft", "how": "HSE06's value, plus the change from HSE06 to exact exchange with random-phase correlation and a local short-range correction, evaluated once on HSE06's orbitals. That is for the whole cell of 128 sites at 500 eV, without the cores' correlation, at the one k-point (½, ½, 0).", "known_error": "It wasn't checked on this sort of defect, and was no nearer than r²SCAN to other guests' measured barriers. Other k-points moved its change by up to 0.05 eV in five hops in Si and Ge.", "barrier_eV": 0.35, "each_run_with_its_scf": ["27.3 minutes on 32 vCPUs, with 32 GiB", "26.9 minutes on 32 vCPUs, with 31 GiB"]}, {"method": "CCSD(T) embedded in RPA+", "program": "dft", "how": "The value in RPA+ on HSE06's orbitals, plus the change when coupled cluster with singles, doubles and perturbative triples replaces it for 63 electrons on and around 1 Fe, 6 N and 6 B, in the same cell and at the same k-point. It keeps about 8 to 11 virtual natural orbitals for each occupied one, with an MP2 correction for more. The rest of the crystal stays in RPA+.", "known_error": "It wasn't checked on this sort of defect, and was no nearer than r²SCAN to other guests' measured barriers. A larger region or more virtual orbitals moved it by up to 0.03 eV in five simple closed-shell hops.", "barrier_eV": 0.48, "each_run_with_its_scf_and_rpa": ["141.5 minutes on 60 vCPUs, with 85 GiB", "212.8 minutes on 60 vCPUs, with 85 GiB"]}], "warnings_in_those_runs": {"correlation_precision": "With these settings, the correlated method runs partly below double precision."}, "structures": {"about": "r²SCAN's places in the smaller cell, in Å, of the atoms near the change, at the minimum and then at the saddle, where like atoms are paired by nearness. The saddle needn't lie beside the minimum, so the arrows needn't show a single hop, and an atom's periodic image may be nearer to the guest than the place that is shown. A star marks CCSD(T)'s region.", "unit_cell_ang": [[2.504, 0.0, 0.0], [-1.252, 2.169, 0.0], [0.0, 0.0, 6.661]], "supercell_ang": [[10.016, 0.0, 0.0], [-5.008, 8.674, 0.0], [0.0, 0.0, 13.322]], "atoms": ["Fe* 0.00 0.00 0.00 → 1.01 -0.28 -0.06", "N* 1.25 -0.72 1.77 → 1.26 -0.73 1.91", "B* 1.27 -0.74 -1.80 → 1.26 -0.74 -2.05", "N* 1.25 0.72 -1.77 → 1.25 0.73 -1.93", "B* 1.27 0.74 1.80 → 1.26 0.75 1.95", "N* 0.00 -1.45 -1.77 → -0.01 -1.44 -1.87", "N* -1.25 0.72 -1.77 → -1.27 0.73 -1.86", "N* 0.00 1.45 1.77 → 0.00 1.44 1.81", "N* -1.25 -0.72 1.77 → -1.25 -0.73 1.77", "B* 0.00 1.47 -1.80 → -0.02 1.46 -1.88", "B* -1.28 -0.74 -1.80 → -1.28 -0.72 -1.85", "B* -1.28 0.74 1.80 → -1.26 0.72 1.78", "B* 0.00 -1.47 1.80 → -0.01 -1.47 1.83", "N 2.51 -1.45 -1.75 → 2.51 -1.45 -1.90", "B 2.52 -1.46 1.72 → 2.53 -1.46 1.83", "B 2.52 1.45 -1.72 → 2.52 1.46 -1.84", "N 2.51 1.45 1.75 → 2.51 1.45 1.86", "B 0.00 -2.91 -1.72 → -0.01 -2.90 -1.79"]}, "run_times": ["r²SCAN single point, in the DFT code, 2 runs (129 atoms): 15 to 27 s each on 16 vCPUs (AMD EPYC).", "HSE06 single point, in the DFT code, 2 runs (129 atoms): 87 to 147 s each on 16 vCPUs (AMD EPYC).", "RPA+ single point on r²SCAN's orbitals, in the DFT code, 2 runs (129 atoms): 1,477 to 1,532 s each on 32 vCPUs (AMD EPYC).", "RPA+ single point on HSE06's orbitals, in the DFT code, 2 runs (129 atoms): 1,617 to 1,637 s each on 32 vCPUs (AMD EPYC).", "CCSD(T) within RPA+ single point on HSE06's orbitals, in the DFT code, 2 runs (129 atoms): 8,490 to 12,772 s each on 60 vCPUs (Intel Xeon)."]}